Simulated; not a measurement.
{"material": "Hf0.5Zr0.5O2 with Cr on 6.25% of the cation sites and compensating vacancies on 1.56% of the O sites, stress-free", "series": ["Hf0.5Zr0.5O2 with 2 X on cation sites and 1 anion vacancy, in a cell of 32 formula units, stress-free: the element X changes", "Fluorite oxides with 2 Cr on cation sites and 1 anion vacancy, in a cell of 32 formula units, stress-free: the host changes", "Hf0.5Zr0.5O2 with 2n Cr on cation sites and n anion vacancies, in a cell of 32 formula units, stress-free: the number n changes"], "method": "Plane-wave PAW DFT in our DFT code, with static nuclei, in a neutral periodic cell of 32 formula units, Hf15Zr15Cr2O63. Structures were searched with the learned potential PET-MAD, which also proposed the steps, and relaxed on r²SCAN+rVV10's forces at the k-point (¼, ¼, ¼). Values in r²SCAN, PBEsol and LDA are each relaxed again in that functional, on its own lattice, and HSE06's are single points on the r²SCAN+rVV10 structures. Energies, gaps and charges are taken on four k-points that include Γ, after a search for lower electronic states, which also tries spin in the main method, and in the others if the gap is narrow. A gap is between the last filled and the first empty level there, a defect's included. The smooth cutoff is centred at 570 eV, or 510 eV in HSE06. The cell's edges are free and its angles held. The polar phase's long axis is a, its polar and spacer layers alternate along b, and its polar axis is c. Space groups are those of the pure oxides. The starting state was tested for a plateau by relaxing its atoms further, towards 0.001 eV/Å, and then its cell if they moved, and any fall of over 0.5 meV per formula unit was kept. The reversed states and any minimum on a route weren't tested so. The cations are in one fixed quasi-random arrangement. The moments of Cr start high and parallel, and there is no Hubbard U. The search for lower states seldom changes that order, though opposed moments can lie lower, and by unlike amounts in different structures. Coordinations are Hoppe's effective ones, with their weighted bond lengths. The dopants' and vacancies' sites aren't searched again in the reversed state, so it can differ in energy. Uniform reversal is a climbing elastic band on which the rows of anions along c are held in step, as is the ions' net shift along a and b. The atoms are otherwise free. A barrier is its top over the starting state. That top wasn't tested for a second unstable direction, so a lower way may lie beside it. The polarisation is half the charge that a reversal moves along c, by Berry phases. Those phases, and the images' and the reversed state's energies, are at (¼, ¼, ¼). The steepest slope is the field along c at which the band's own path would run downhill throughout. Nothing is relaxed in a field, so it only estimates the intrinsic coercive field. Real films switch by nuclei and moving walls, at lower fields. The free path holds no atoms, and its barrier depends on the cell's size. It was searched with PET-MAD, on which its way between the saddles rests. The other methods have only the saddle that is highest in the main one.", "known_errors": ["The checks against measurements give mean differences, for r²SCAN+rVV10 unless another method is named. Our marks were set beforehand. A value's is in brackets, and changes between compositions or stresses have to be within 50% of their size, with 80% going the right way.", "The polarisation by the tetragonal route, against spontaneous ones inferred from Y-doped HfO2 films: 12% off on 3 values (mark 20%). This met our marks.", "That polarisation, against √3 times the remanent one of (111) HfO2 films with Ce, Y or Zr: 2.1 times as large on 5 values (mark 20%); the changes are 46% off; 2 of 2 go the right way. This missed our marks. A remanent value counts only the part of a film that is polar and switches.", "The steepest slope of a uniform reversal's energy against its polarisation, on the route where it's least, against the coercive fields along c of (111) HfO2 films with Ce, Y or Zr: 7.7 times as large on 5 values (mark 50%). This missed our marks. Films switch by nuclei and moving walls.", "Barriers have no measured values. Other dopants weren't checked, nor the effects of vacancies or strain.", "VASP's r²SCAN+rVV10 differs by 4% on 22 barriers (of 74 meV per formula unit on average).", "In undoped crystals, on 24 barriers (of 106 meV per formula unit on average), the differences from the RPA are 5% for r²SCAN+rVV10, 7% for r²SCAN, 5% for PBEsol, 9% for LDA and 12% for HSE06.", "The free path is searched twice, the second time harder, and the lower sound one is kept. ", "Our DFT code warns that the Berry phases' mesh is coarse, but 2×2×4 k-points changed 15 polarisations by 0.3% at most.", "Another quasi-random arrangement of the dopants changed 48 uniform barriers by 11% on average, and 37 meV per formula unit at most."], "doubts": ["Some of these results are doubtful; see the notes after them."], "starting_state": {"r²SCAN+rVV10": {"a_b_c_A": [5.242, 5.03, 5.048], "volume_per_cation_site_A3": 33.28, "by_element": {"Cr": {"coordination": 5.4, "bond_A": 2.002, "bader_charge_e": 1.87}, "Hf": {"coordination": 6.6, "bond_A": 2.125, "bader_charge_e": 2.72}, "Zr": {"coordination": 6.6, "bond_A": 2.139, "bader_charge_e": 2.69}, "O": {"coordination": 3.4, "bond_A": 2.124, "bader_charge_e": -1.35}}, "mean_anion_shifts_from_fluorite_A": {"tetragonal_along_a": 0.356, "polar_along_c": 0.263, "antipolar_along_c": 0.283}, "moment_muB": 6.0}, "gap_eV": {"r²SCAN+rVV10": 2.66, "HSE06": 4.47}}, "uniform_reversal": {"by the tetragonal structure": {"motion": "The threefold oxygens go back through their fluorite sites, and the same layers end polar.", "barrier_meV_per_formula_unit": {"r²SCAN+rVV10": 74.6, "r²SCAN": 64.5, "LDA": 74.2, "HSE06": 67.9}, "polarisation_uC_per_cm2": {"r²SCAN+rVV10": 48.2, "r²SCAN": 45.7, "PBEsol": 48.6, "LDA": 51.0}, "steepest_slope_as_a_field_there_and_back_MV_per_cm": {"LDA": [13.6, 30.7]}, "reversed_state's_energy_meV_per_formula_unit": {"r²SCAN+rVV10": 28.9, "r²SCAN": 28.1, "PBEsol": 28.0, "LDA": 29.6}, "no_field": "In r²SCAN+rVV10, r²SCAN and PBEsol the band takes another way, or is too irregular for one.", "r²SCAN+rVV10": {"tetragonal_minimum": "a distorted one, in which only 42% of the Hf and Zr that could have eight bonds keep them", "anions'_mean_travel_against_the_cations_A": 0.528, "effective_charge_of_an_anion_over_that_travel_e": -1.93, "images": {"charge_switched_uC_per_cm2": [0.0, 5.1, 10.7, 16.3, 22.7, 29.9, 30.7, 39.8, 46.8, 44.1, 41.7, 48.1, 53.1, 58.2, 65.0, 72.1, 77.8, 83.9, 87.1, 91.7, 96.4], "energy_meV_per_formula_unit": [0.0, 6.1, 20.6, 36.3, 48.3, 53.0, 53.0, 48.8, 45.2, 45.5, 65.9, 50.3, 45.6, 50.0, 61.1, 70.4, 73.3, 74.7, 59.2, 35.7, 28.9], "largest_force_left_eV_per_A": 0.89}}, "top": {"r²SCAN+rVV10": {"a_b_c_A": [5.236, 5.066, 5.064], "volume_per_cation_site_A3": 33.58, "by_element": {"Cr": {"coordination": 5.0, "bond_A": 1.997, "bader_charge_e": 1.88}, "Hf": {"coordination": 6.5, "bond_A": 2.122, "bader_charge_e": 2.73}, "Zr": {"coordination": 6.4, "bond_A": 2.131, "bader_charge_e": 2.69}, "O": {"coordination": 3.3, "bond_A": 2.121, "bader_charge_e": -1.35}}, "mean_anion_shifts_from_fluorite_A": {"tetragonal_along_a": 0.338, "polar_along_c": -0.194, "antipolar_along_c": -0.182}, "moment_muB": 6.0}, "gap_eV": {"r²SCAN+rVV10": 1.85, "HSE06": 3.75}}}, "with the layers changing roles": {"motion": "The spacer layers turn polar as the polar ones turn into spacers. Halfway is the Pbcn structure, or the tetragonal one where the antipolar shift vanishes.", "barrier_meV_per_formula_unit": {"r²SCAN+rVV10": 90.9, "r²SCAN": 61.1, "PBEsol": 88.6, "HSE06": 51.4}, "HSE06_along_the_band": {"about": "The r²SCAN+rVV10 top is image 6, where the start is 0. HSE06 was run on each inner image whose r²SCAN+rVV10 energy over the start is positive and exceeds 80% of HSE06's at that top, and its highest counts as its top. Its own path wasn't relaxed.", "energy_by_image_meV_per_formula_unit": {"2": 24.8, "3": 42.1, "4": 47.0, "5": 41.7, "6": 33.5, "7": 44.4, "8": 51.4, "9": 49.8, "10": 38.1, "11": 22.1}}, "another_way": "In r²SCAN+rVV10 this band keeps an antipolar shift halfway, as the Pbcn structure does. A second band to the same state, begun by the tetragonal structure, has a barrier of 52.6 meV per formula unit. So this route's other values aren't for the lowest way to that state. It's also under the other routes' barriers to reversal.", "polarisation_uC_per_cm2": {"r²SCAN+rVV10": 46.8, "r²SCAN": 44.5, "PBEsol": 47.5, "LDA": 49.8}, "steepest_slope_as_a_field_there_and_back_MV_per_cm": {"r²SCAN+rVV10": [14.7, 9.1], "r²SCAN": [12.1, 8.7], "PBEsol": [14.5, 9.3]}, "reversed_state's_energy_meV_per_formula_unit": {"r²SCAN+rVV10": 21.1, "r²SCAN": 19.5, "PBEsol": 17.3, "LDA": 18.3}, "no_field": "In LDA the band takes another way, or is too irregular for one.", "antipolar_shift_near_halfway_A": {"r²SCAN+rVV10": 0.35, "r²SCAN": 0.37, "PBEsol": 0.35, "LDA": 0.03}, "r²SCAN+rVV10": {"anions'_mean_travel_against_the_cations_A": 0.509, "effective_charge_of_an_anion_over_that_travel_e": -1.94, "images": {"charge_switched_uC_per_cm2": [0.0, 8.9, 19.4, 29.2, 37.3, 43.5, 46.7, 45.7, 50.9, 59.7, 71.5, 83.6, 93.6], "energy_meV_per_formula_unit": [0.0, 11.6, 40.5, 69.2, 85.8, 90.5, 91.0, 90.4, 85.7, 73.2, 53.2, 31.2, 21.1], "largest_force_left_eV_per_A": 0.06}}, "top": {"r²SCAN+rVV10": {"a_b_c_A": [5.608, 4.954, 5.171], "volume_per_cation_site_A3": 35.92, "by_element": {"Cr": {"coordination": 5.4, "bond_A": 1.984, "bader_charge_e": 1.88}, "Hf": {"coordination": 5.8, "bond_A": 2.076, "bader_charge_e": 2.73}, "Zr": {"coordination": 5.7, "bond_A": 2.094, "bader_charge_e": 2.7}, "O": {"coordination": 2.9, "bond_A": 2.079, "bader_charge_e": -1.35}}, "mean_anion_shifts_from_fluorite_A": {"tetragonal_along_a": 0.534, "polar_along_c": 0.008, "antipolar_along_c": 0.354}, "moment_muB": 6.0}, "gap_eV": {"r²SCAN+rVV10": 1.83, "HSE06": 3.64}}}, "across the cation planes": {"motion": "The threefold oxygens go on through a plane of cations, by the Pbcm structure. That moves charge the opposite way to the other two routes.", "barrier_meV_per_formula_unit": {"r²SCAN+rVV10": 187.9, "r²SCAN": 203.5, "PBEsol": 185.4, "LDA": 178.3, "HSE06": 221.9}, "polarisation_uC_per_cm2": {"r²SCAN+rVV10": 73.7, "r²SCAN": 75.3, "PBEsol": 73.7, "LDA": 73.5}, "steepest_slope_as_a_field_there_and_back_MV_per_cm": {"r²SCAN+rVV10": [19.0, 16.9], "r²SCAN": [21.0, 17.5], "PBEsol": [21.1, 17.2], "LDA": [20.5, 17.4]}, "reversed_state's_energy_meV_per_formula_unit": {"r²SCAN+rVV10": 28.5, "r²SCAN": 27.9, "PBEsol": 27.6, "LDA": 28.5}, "r²SCAN+rVV10": {"anions'_mean_travel_against_the_cations_A": 0.761, "effective_charge_of_an_anion_over_that_travel_e": -2.04, "images": {"charge_switched_uC_per_cm2": [0.0, 7.2, 18.1, 34.0, 53.8, 76.1, 96.6, 114.9, 130.0, 140.2, 147.4], "energy_meV_per_formula_unit": [0.0, 9.3, 44.1, 106.2, 164.7, 187.8, 168.0, 117.6, 65.7, 37.2, 28.5], "largest_force_left_eV_per_A": 0.07}}, "top": {"r²SCAN+rVV10": {"a_b_c_A": [5.272, 5.001, 4.899], "volume_per_cation_site_A3": 32.29, "by_element": {"Cr": {"coordination": 5.0, "bond_A": 1.998, "bader_charge_e": 1.86}, "Hf": {"coordination": 6.3, "bond_A": 2.121, "bader_charge_e": 2.71}, "Zr": {"coordination": 6.2, "bond_A": 2.128, "bader_charge_e": 2.67}, "O": {"coordination": 3.1, "bond_A": 2.106, "bader_charge_e": -1.34}}, "mean_anion_shifts_from_fluorite_A": {"tetragonal_along_a": 0.373, "polar_along_c": 0.636, "antipolar_along_c": 0.639}, "moment_muB": 6.0}, "gap_eV": {"r²SCAN+rVV10": 1.72, "HSE06": 3.59}}}}, "easiest_uniform_route": {"r²SCAN+rVV10": "with the layers changing roles", "r²SCAN": "with the layers changing roles", "note": "r²SCAN+rVV10 counts the second band with the layers changing roles. The other methods have only the first bands."}, "lowest_free_path_found": {"search": "PET-MAD relaxed 14 paths, towards 3 reversed states. The one that was kept, by its r²SCAN+rVV10 top, began as the route with the layers changing roles, taken as a moving front. It has 2 high summits in PET-MAD, of which r²SCAN+rVV10 refined 2. No path began from the second, lower band with the layers changing roles, which might have led to a lower one.", "barrier_meV_per_formula_unit": {"r²SCAN+rVV10": 40.1, "r²SCAN": 38.8, "PBEsol": 37.7, "LDA": 36.4, "HSE06": 37.2}, "PET-MAD": {"deepest_well_on_the_way_under_both_polar_states_meV_per_formula_unit": 6}, "r²SCAN+rVV10": {"barrier_eV_per_cell": 1.28, "barrier_over_the_lowest_uniform_one": 0.76, "rows_of_oxygen_at_the_top": {"under a fifth of the way": 2, "on their way": 8, "over four fifths of the way": 6}}, "top": {"r²SCAN+rVV10": {"a_b_c_A": [5.21, 5.051, 5.072], "volume_per_cation_site_A3": 33.37, "by_element": {"Cr": {"coordination": 5.4, "bond_A": 1.986, "bader_charge_e": 1.87}, "Hf": {"coordination": 6.1, "bond_A": 2.108, "bader_charge_e": 2.72}, "Zr": {"coordination": 6.7, "bond_A": 2.149, "bader_charge_e": 2.69}, "O": {"coordination": 3.2, "bond_A": 2.119, "bader_charge_e": -1.35}}, "mean_anion_shifts_from_fluorite_A": {"tetragonal_along_a": 0.305, "polar_along_c": -0.078, "antipolar_along_c": 0.118}, "moment_muB": 6.0}, "gap_eV": {"r²SCAN+rVV10": 1.79, "HSE06": 3.65}}}, "changes": {"from": "Hf0.5Zr0.5O2, stress-free", "the barrier to uniform reversal by the tetragonal structure, in meV per formula unit": {"r²SCAN+rVV10": 12.4, "r²SCAN": 3.4, "LDA": 17.3, "HSE06": 8.5, "methods_agree_on_the_sign": "yes among these, but there is no value in PBEsol"}, "the barrier to uniform reversal with the layers changing roles, in meV per formula unit": {"r²SCAN+rVV10": -7.4, "r²SCAN": -9.0, "PBEsol": -8.7, "HSE06": -2.9, "methods_agree_on_the_sign": "yes among these, but there is no value in LDA"}, "the barrier to uniform reversal across the cation planes, in meV per formula unit": {"r²SCAN+rVV10": 39.7, "r²SCAN": 41.7, "PBEsol": 33.0, "LDA": 30.0, "HSE06": 40.4, "methods_agree_on_the_sign": "yes"}, "the barrier on the lowest free path found, in meV per formula unit": {"r²SCAN+rVV10": -16.7, "r²SCAN": -22.6, "PBEsol": -18.6, "LDA": -19.5, "methods_agree_on_the_sign": "yes", "note": "The two paths lead to different reversed states, by different routes, which the methods can rank differently."}, "the polarisation that reverses by the tetragonal structure, in μC/cm²": {"r²SCAN+rVV10": -5.6, "r²SCAN": -6.3, "PBEsol": -5.9, "LDA": -5.7, "methods_agree_on_the_sign": "yes"}, "the polarisation that reverses across the cation planes, in μC/cm²": {"r²SCAN+rVV10": 6.4, "r²SCAN": 6.8, "PBEsol": 6.7, "LDA": 6.8, "methods_agree_on_the_sign": "yes"}}, "r²SCAN+rVV10_structure_at_the_top_by_the_tetragonal_structure": {"cell_A": [[10.471, 0.0, 0.0], [0.0, 10.132, 0.0], [0.0, 0.0, 10.129]], "fractional_positions": {"Cr": "0.9622 0.0043 0.0440; 0.2274 0.5073 0.2713", "Hf": "0.9897 0.0073 0.5382; 0.0019 0.2693 0.7529; 0.9845 0.5116 0.5272; 0.0131 0.7517 0.2802; 0.2546 0.2489 0.5141; 0.2404 0.7275 0.5227; 0.5156 0.2384 0.2839; 0.5138 0.2380 0.7832; 0.4869 0.5115 0.0369; 0.4862 0.4981 0.5277; 0.5120 0.7372 0.2789; 0.7722 0.0081 0.7934; 0.7405 0.2418 0.0375; 0.7348 0.2369 0.5408; 0.7355 0.7466 0.0326", "Zr": "0.0188 0.2467 0.2800; 0.9856 0.5176 0.0343; 0.0114 0.7496 0.7815; 0.2501 0.0010 0.2690; 0.2713 0.9971 0.7651; 0.2512 0.2626 0.0348; 0.2624 0.5022 0.7818; 0.2409 0.7485 0.0275; 0.4878 0.0072 0.0312; 0.4876 0.9966 0.5217; 0.5152 0.7397 0.7784; 0.7661 0.0100 0.2890; 0.7592 0.5019 0.2815; 0.7607 0.5063 0.7856; 0.7395 0.7449 0.5332", "O": "0.1404 0.1271 0.1317; 0.1109 0.1086 0.4040; 0.1331 0.1139 0.6718; 0.0843 0.3723 0.1241; 0.1867 0.3436 0.3540; 0.0809 0.3480 0.5923; 0.1657 0.3319 0.8596; 0.1373 0.6322 0.1548; 0.1065 0.6071 0.4001; 0.1376 0.6049 0.6520; 0.1115 0.6149 0.9042; 0.0711 0.8754 0.1322; 0.1750 0.8452 0.3688; 0.0793 0.8470 0.6151; 0.1748 0.8586 0.8663; 0.3927 0.1519 0.1474; 0.3584 0.1211 0.3943; 0.3951 0.1381 0.6439; 0.3514 0.1358 0.8972; 0.3237 0.4240 0.1213; 0.4238 0.3632 0.3969; 0.3253 0.3996 0.6208; 0.4192 0.3923 0.8752; 0.3955 0.6609 0.1393; 0.3506 0.6137 0.3922; 0.3888 0.6364 0.6486; 0.3600 0.6380 0.8983; 0.3220 0.9128 0.1053; 0.4195 0.8898 0.3589; 0.3269 0.8927 0.6069; 0.4306 0.9000 0.8613; 0.6399 0.1117 0.1580; 0.6142 0.1094 0.4083; 0.6405 0.1044 0.6615; 0.6156 0.1115 0.9085; 0.5777 0.3581 0.1319; 0.6778 0.3490 0.3798; 0.5817 0.3521 0.6317; 0.6760 0.3471 0.8756; 0.6391 0.6122 0.1527; 0.6050 0.6055 0.4023; 0.6420 0.6074 0.6520; 0.6100 0.6090 0.9042; 0.5747 0.8510 0.1148; 0.6734 0.8483 0.3652; 0.5739 0.8422 0.6104; 0.6781 0.8481 0.8633; 0.8879 0.1422 0.1672; 0.8630 0.1411 0.4174; 0.8855 0.1345 0.6628; 0.8754 0.1440 0.9175; 0.8260 0.4056 0.1107; 0.9280 0.4052 0.3593; 0.8408 0.3858 0.6280; 0.9289 0.4149 0.8633; 0.8856 0.6500 0.1562; 0.8568 0.6363 0.4063; 0.8887 0.6372 0.6557; 0.8574 0.6463 0.9055; 0.8197 0.9098 0.1135; 0.9214 0.9001 0.3776; 0.8296 0.8979 0.6291; 0.9328 0.9066 0.8772"}}, "notes_on_the_results": {"doubts": ["In PBEsol, the top of the route by the tetragonal structure didn't settle, so it has no value there.", "In LDA the band with the layers changing roles settled on another way than in r²SCAN+rVV10, so its top (49.1 meV per formula unit) isn't counted as this route's barrier.", "In r²SCAN+rVV10 the band with the layers changing roles turns sharply at its highest image, which thus wasn't climbing when the band ended. So that barrier is only that image's height, and may be no saddle's.", "The free path's top lies at 0.21 eV a cell in PET-MAD and 1.29 in r²SCAN+rVV10, where an atom has moved 0.43 Å from the path. So the search is a poor guide here, and it wasn't tested that this saddle still joins the two states."]}, "run_times": ["tighter r²SCAN+rVV10 relaxations of the phases in our DFT code, 14 runs (95 atoms): 102 to 577 s each on 8 vCPUs (AMD EPYC, Intel Xeon).", "one route's r²SCAN+rVV10 relaxations and elastic bands in our DFT code, with starts and steps from PET-MAD, 5 runs (95 atoms): 3,812 to 12,987 s each on 8 vCPUs (AMD EPYC, Intel Xeon).", "a search for paths with PET-MAD, and its r²SCAN+rVV10 saddles in our DFT code, 2 runs (95 atoms): 3,142 to 3,279 s each on 16 vCPUs (AMD EPYC, Intel Xeon).", "r²SCAN+rVV10 single points in our DFT code, with a search for lower electronic states and Bader charges (95 atoms): 1,276 s on 16 vCPUs (AMD EPYC).", "the phases, bands and saddle relaxed again in r²SCAN, in our DFT code, with steps from PET-MAD (95 atoms): 22,491 s on 8 vCPUs (Intel Xeon).", "tighter r²SCAN relaxations of the phases in our DFT code (95 atoms): 516 s on 8 vCPUs (AMD EPYC).", "r²SCAN single points in our DFT code, with a search for lower electronic states (95 atoms): 2,727 s on 8 vCPUs (Intel Xeon).", "the phases, bands and saddle relaxed again in PBEsol, in our DFT code, with steps from PET-MAD (95 atoms): 14,105 s on 8 vCPUs (AMD EPYC).", "tighter PBEsol relaxations of the phases in our DFT code (95 atoms): 459 s on 8 vCPUs (AMD EPYC).", "PBEsol single points in our DFT code, with a search for lower electronic states (95 atoms): 397 s on 16 vCPUs (AMD EPYC).", "the phases, bands and saddle relaxed again in LDA, in our DFT code, with steps from PET-MAD (95 atoms): 12,337 s on 8 vCPUs (AMD EPYC).", "tighter LDA relaxations of the phases in our DFT code (95 atoms): 662 s on 8 vCPUs (Intel Xeon).", "LDA single points in our DFT code, with a search for lower electronic states (95 atoms): 517 s on 16 vCPUs (AMD EPYC).", "HSE06 single points in our DFT code, with a search for lower electronic states (95 atoms): 167 s on one H200.", "r²SCAN+rVV10 single points in our DFT code, with a search for lower electronic states and Berry phases (95 atoms): 3,728 s on 16 vCPUs (AMD EPYC).", "r²SCAN single points in our DFT code, with a search for lower electronic states and Berry phases (95 atoms): 30,165 s on 8 vCPUs (Intel Xeon).", "PBEsol single points in our DFT code, with a search for lower electronic states and Berry phases (95 atoms): 1,572 s on 16 vCPUs (AMD EPYC).", "LDA single points in our DFT code, with a search for lower electronic states and Berry phases (95 atoms): 1,458 s on 16 vCPUs (AMD EPYC).", "r²SCAN+rVV10 single points in our DFT code, with a search for lower electronic states, 2 runs (95 atoms): 434 to 442 s each on 16 vCPUs (AMD EPYC).", "r²SCAN+rVV10 single points in our DFT code, with a search for lower electronic states (95 atoms): 670 s on 8 vCPUs (Intel Xeon).", "HSE06 single points in our DFT code, with a search for lower electronic states (95 atoms): 211 s on one H100."]}